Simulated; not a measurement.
{"formula": "ThFe2Al10", "space_group": "Cmcm", "property": "surface energy and work function", "of": {"face": "(1 1 0)", "terminations": ["2 Al, with Al at 0.20 Å beneath it as cut", "3 Al, with 2 Al at 0.43 Å beneath it as cut"]}, "method": {"name": "r²SCAN on a slab", "program": "dft", "known_error": "In our r²SCAN tests on four faces of Fe and Ni, work functions were 0.25 to 1.0 eV too low, and Fe's mean surface energy matched measurement; other magnets' are untested."}, "notes": ["The slab was started in the crystal's magnetic order, and no other was tried at the face.", "The surface stress is rough: in our test on one face of a metal, it went from 0.8 to 1.9 N/m with the mesh and the thickness.", "The moments are sizes, for each element's outermost atoms, however deep those lie. Each is within a sphere whose radius is about 0.4 of its atom's shortest bond, so a change in that bond at the face changes the value by that alone.", "The cut breaks 34.5 Al–Al (2.58 to 3.01 Å), 9.9 Fe–Al (2.56 to 2.62 Å), 8.2 Th–Al (3.13 to 3.60 Å) and 3.3 Th–Fe (3.41 Å) bonds per nm², for the two new faces together.", "The slab's two sides differ, so its energy and stress are their means, and any pair of numbers is in the order of the terminations.", "The slab is bare and stoichiometric. A learned potential (PET-OMat) chose its cut and starting positions, from which r²SCAN relaxed it, with its middle held. A reconstruction may have been missed, and no other thickness was tried.", "The values leave out spin–orbit coupling.", "The remaining notes are on the crystal's structure and ground state.", "r²SCAN can give a metal moments that are too large, or that the real one lacks, and can choose the wrong order."], "values": {"mean_surface_energy_J_per_m2": 1.53, "work_function_eV": [4.34, 3.92], "mean_tensile_surface_stress_averaged_over_directions_N_per_m": 1.7, "outer_atoms_move_out_from_slab_middle_A": [{"Al": -0.06}, {"Al": -0.04}], "moment_within_spheres_of_topmost_atoms_μB": [{"Fe": 2.2}, {"Fe": 1.96}], "their_moment_within_spheres_in_the_crystal_μB": [{"Fe": 1.03}, {"Fe": 1.03}]}, "structure": {"cell": {"a": 8.911, "b": 10.208, "c": 8.983}, "sites": [["Th", "4c", 0, 0.125, 0.25], ["Fe", "8d", 0.25, 0.25, 0], ["Al", "8e", 0.2283, 0, 0], ["Al", "8f", 0, 0.162, 0.5996], ["Al", "8f", 0, 0.3771, 0.0506], ["Al", "8g", 0.1484, 0.6291, 0.25], ["Al", "8g", 0.2303, 0.3628, 0.25]], "relaxed_in": "r²SCAN", "starting_structure": "a calculated one from the Materials Project", "slab": {"atoms": 52, "thickness_A": 13.4, "surface_cell": {"a": 6.78, "b": 8.98, "gamma": 90.0}}}, "ground_state": {"method": "r²SCAN", "program": "dft", "energy_above_hull_meV_per_atom": 0, "magnetic_order": "antiferromagnetic"}, "notes_on_the_results": {"notes": ["Another cut of this face gives 1.55 J/m², as the mean of its two sides."]}, "run_times": {"this_property": ["The learned potential PET-OMat, first guess at the structure, which DFT may not use (26 atoms): 8 s on 4 vCPUs (AMD EPYC).", "The learned potential PET-OMat, screening and relaxations of candidate slabs, 5 runs: from 33 s (at most 96 atoms, 1 face) to 2.0 min (at most 96 atoms, 8 faces) on 16 vCPUs, summing to 5.6 min.", "r²SCAN relaxation in a fixed cell, 5 runs (52 atoms, spin-polarised, cell with vacuum): from 3.5 min (36 k-points, 5 steps) to 11 min (24 k-points, 5 steps) on 16 vCPUs, summing to 27 min.", "r²SCAN single point, 8 runs (spin-polarised): from 2.0 min (26 atoms, 8×8×8 k-mesh) to 4.5 min (52 atoms, 40 k-points, cell with vacuum) on 16 vCPUs, summing to 26 min.", "Together these used 16 vCPU-hours.", "These runs were for 5 cuts of its faces together."]}}